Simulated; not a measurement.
{"formula": "LaY3Al4O12", "space_group": "R32", "property": "electric field gradients and quadrupole couplings", "method": {"name": "r²SCAN", "program": "dft", "known_error": "In our tests on 74 crystals, 83 quadrupole couplings of various elements lay typically 10% from the measured ones, and within 25% four times in five, though small ones can be far off."}, "notes": ["The gradients are for atoms at rest. Vzz is the tensor's principal value of largest size. A coupling is the size of eQVzz/h, for the isotope's tabulated quadrupole moment Q (Stone, IAEA, INDC(NDS)-0833, 2021). A site's number counts its element's sites in the structure's order.", "The remaining notes are on the crystal's structure and ground state.", "The gap in r²SCAN is typically 20 to 30% too narrow, by our tests."], "values": {"sites": {"La": {"Vzz_1e21_V_per_m2": 10.3, "asymmetry": 0.0, "isotope": "139La", "quadrupole_coupling_size_MHz": 51.5, "highest_NQR_line_MHz": 11.0}, "Y1": {"Vzz_1e21_V_per_m2": 7.38, "asymmetry": 0.0}, "Y2": {"Vzz_1e21_V_per_m2": 8.05, "asymmetry": 0.0}, "Al1": {"Vzz_1e21_V_per_m2": 0.44, "asymmetry": 0.0, "Vzz_axis": "along c", "isotope": "27Al", "quadrupole_coupling_size_MHz": 1.57, "highest_NQR_line_MHz": 0.47}, "Al2": {"Vzz_1e21_V_per_m2": 0.105, "asymmetry": 0.0, "Vzz_axis": "along c", "isotope": "27Al", "quadrupole_coupling_size_MHz": 0.371, "highest_NQR_line_MHz": 0.111}, "O1": {"Vzz_1e21_V_per_m2": -2.58, "asymmetry": 0.63, "isotope": "17O", "quadrupole_coupling_size_MHz": 1.59, "highest_NQR_line_MHz": 0.449}, "O2": {"Vzz_1e21_V_per_m2": 2.51, "asymmetry": 0.69, "isotope": "17O", "quadrupole_coupling_size_MHz": 1.55, "highest_NQR_line_MHz": 0.432}, "O3": {"Vzz_1e21_V_per_m2": 2.27, "asymmetry": 0.46, "isotope": "17O", "quadrupole_coupling_size_MHz": 1.41, "highest_NQR_line_MHz": 0.407}}}, "structure": {"cell": {"a": 5.29, "c": 25.536}, "sites": [["La", "3a", 0, 0, 0], ["Y", "3b", 0, 0, 0.5], ["Y", "6c", 0, 0, 0.2491], ["Al", "6c", 0, 0, 0.1258], ["Al", "6c", 0, 0, 0.3757], ["O", "9d", 0.4523, 0, 0], ["O", "9e", 0.4273, 0, 0.5], ["O", "18f", 0.0031, 0.5731, 0.2485]], "relaxed_in": "r²SCAN", "starting_structure": "a guess, made by putting other elements into another crystal's structure, and relaxing or resizing it with learned potentials"}, "ground_state": {"method": "r²SCAN", "program": "dft", "energy_above_hull_meV_per_atom": 30, "magnetic_order": "none"}, "notes_on_the_results": {"notes": ["By Löwdin's projections, Al1's p orbital along the axis of Vzz holds 0.46 electrons, and the two across it 0.46 each on average; Al2's p orbital along the axis of Vzz holds 0.46 electrons, and the two across it 0.46 each on average. These counts move charge from anions to cations, so they compare only between sites with like neighbours, and to about 0.03 electron. In our tests an imbalance of under 0.2 electron followed the gradient poorly."]}, "run_times": {"this_property": ["r²SCAN single point with electric field gradients (20 atoms, 196 k-points): 18 s on 4 vCPUs (AMD EPYC).", "r²SCAN single point (20 atoms, 196 k-points): 24 s on 4 vCPUs (AMD EPYC).", "Together these used 2.8 vCPU-minutes."]}}